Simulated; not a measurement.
{"formula": "MgZr2Cu3", "space_group": "P-3m1", "property": "altermagnetism and spin splitting", "method": {"name": "r²SCAN", "program": "dft", "known_error": "Its classing of a given order agreed with a second analysis for all 137 antiferromagnets in our tests, so it is as sure as the calculated order and structure."}, "notes": ["The remaining notes are on the crystal's structure and ground state.", "r²SCAN can give a metal moments that are too large, or that the real one lacks, and can choose the wrong order."], "values": {"is_altermagnet": false, "largest_spin_moment_within_a_sphere_μB": 0.42}, "structure": {"cell": {"a": 4.522, "c": 11.195}, "sites": [["Mg", "2d", "1/3", "2/3", 0.1642], ["Zr", "1a", 0, 0, 0], ["Zr", "1b", 0, 0, 0.5], ["Zr", "2d", "1/3", "2/3", 0.676], ["Cu", "2c", 0, 0, 0.2476], ["Cu", "2d", "1/3", "2/3", 0.415], ["Cu", "2d", "1/3", "2/3", 0.9207]], "relaxed_in": "r²SCAN", "starting_structure": "a calculated one from the Alexandria database"}, "ground_state": {"method": "r²SCAN", "program": "dft", "energy_above_hull_meV_per_atom": 35, "magnetic_order": "antiferromagnetic"}, "notes_on_the_results": {"notes": ["In the calculated order, spins are parallel out to 9.04 Å, and opposed in all of the Zr2–Zr2 pairs at 11.20 Å and in none at 11.96 Å. That leaves out the Zr atoms with smaller moments. An element's sites are numbered as they come in the structure. The real crystal's pattern can be another.", "It isn't an altermagnet, since a translation takes one spin's atoms to the other's, which makes the two spins' bands the same at every k-point. None of the orders that were searched is one."]}}